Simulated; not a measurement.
{"formula": "La3Cu2Te7", "space_group": "Ama2", "property": "relaxed structure and formation energy", "method": {"name": "r²SCAN+rVV10", "program": "dft"}, "notes": ["A learned potential took the relaxation's first steps, and DFT finished it. No distortion of lower symmetry was looked for, except any that an order of spins or orbitals brings, so the crystal may be unstable against one.", "The values with spin–orbit coupling rest on a further run, with no atom moved. All the others leave it out.", "The hull is built from a list of measured and predicted phases of these elements, in the same method. Most of those were relaxed by a learned potential and then loosely by DFT, which in a few left the potential's cell as it was.", "In our tests the cohesive energies of 22 transition metals missed by 0.4 eV per atom on average, and a compound carries its elements' errors in proportion.", "The states at the Fermi level are averaged over about 0.1 eV.", "A label such as La1 counts that element's sites, in the structure's order.", "The formation energy is relative to double hcp La, fcc Cu and trigonal Te.", "Our list of phases has no other structure of this formula, so none was compared."], "structure": {"cell": {"a": 6.231, "b": 19.845, "c": 11.985}, "sites": [["La", "4b", 0.25, 0.0865, 0], ["La", "4b", 0.25, 0.3547, 0.2372], ["La", "4b", 0.25, 0.357, 0.7601], ["Cu", "4b", 0.25, 0.2229, 0.5762], ["Cu", "4b", 0.25, 0.2629, 1.0005], ["Te", "4a", 0, 0, 0.1982], ["Te", "4a", 0, 0, 0.8016], ["Te", "4b", 0.25, 0.1959, 0.1915], ["Te", "4b", 0.25, 0.1976, 0.8021], ["Te", "4b", 0.25, 0.3446, 0.5005], ["Te", "8c", 0.0018, 0.1267, 0.4998]], "relaxed_in": "r²SCAN+rVV10", "before_relaxation": {"source": "a guess, made by putting other elements into another crystal's structure, and relaxing or resizing it with learned potentials", "space_group": "Ama2", "cell": {"a": 6.337, "b": 20.119, "c": 12.07}, "sites": [["La", "4b", 0.25, 0.0898, 0], ["La", "4b", 0.25, 0.3556, 0.2339], ["La", "4b", 0.25, 0.3577, 0.7631], ["Cu", "4b", 0.25, 0.2233, 0.581], ["Cu", "4b", 0.25, 0.2605, 0.9992], ["Te", "4a", 0, 0, 0.1945], ["Te", "4a", 0, 0, 0.8063], ["Te", "4b", 0.25, 0.1974, 0.1913], ["Te", "4b", 0.25, 0.1987, 0.8019], ["Te", "4b", 0.25, 0.3427, 0.5015], ["Te", "8c", 0.0003, 0.1314, 0.4998]]}}, "values": {"formation_energy_eV_per_atom": -1.202, "energy_above_hull_meV_per_atom": 46, "cohesive_energy_eV_per_atom": 4.41, "band_gap_eV": 0.0, "states_at_fermi_level_per_eV_per_atom": 0.07, "unenhanced_sommerfeld_coefficient_mJ_per_K2_per_mol_of_atoms": 0.17, "density_g_per_cm3": 6.44, "volume_Å3_per_atom": 30.88, "magnetic_order": "none", "formation_energy_with_spin_orbit_eV_per_atom": -1.196, "band_gap_with_spin_orbit_eV": 0.0, "states_at_fermi_level_with_spin_orbit_per_eV_per_atom": 0.08, "dimensions_of_bonding": 3, "is_polar": true, "nearest_neighbours_Å": {"Cu–Te": 2.58, "Te–Te": 3.09, "La–Te": 3.12}, "neighbours": {"La1 and La2": "8 Te at 3.16 to 3.40 Å and 1 Cu at 3.37 to 3.50 Å", "La3": "8 Te at 3.12 to 3.39 Å and 2 Cu at 3.43 and 3.46 Å", "Cu1": "4 Te (1 at 2.58, 2 at 2.62 and 1 at 2.75 Å), 2 Cu at 3.26 Å and 1 La at 3.46 Å [CuTe₄, with angles of 72, 102, 121 and 124°]", "Cu2": "4 Te (1 at 2.65, 2 at 2.69 and 1 at 2.71 Å), 2 Cu at 3.26 Å and 3 La (1 at 3.37, 1 at 3.43 and 1 at 3.50 Å)", "Te1 and Te2": "2 Te at 3.12 Å and 4 La at 3.32 to 3.37 Å", "Te3 and Te5": "1 Cu at 2.58 to 2.65 Å and 4 La at 3.12 to 3.40 Å", "Te4": "2 Cu at 2.71 and 2.75 Å (141° apart) and 4 La (1 at 3.20, 1 at 3.24 and 2 at 3.37 Å)", "Te6": "2 Cu at 2.62 and 2.69 Å (76° apart), 2 Te at 3.09 and 3.14 Å and 2 La at 3.27 and 3.29 Å"}, "lowest_mixture_of_other_formulas": [{"formula": "LaTe2", "space_group": "P4bm", "share_of_atoms": 0.75, "formation_energy_eV_per_atom": -1.642, "structure_is_from": "the Materials Project"}, {"formula": "Cu7Te4", "space_group": "P-3m1", "share_of_atoms": 0.229, "formation_energy_eV_per_atom": -0.071, "structure_is_from": "OQMD"}, {"formula": "Cu", "share_of_atoms": 0.021}], "energy_above_that_mixture_meV_per_atom": 46}, "notes_on_the_results": {"notes": ["Through its 8 Te, La1 shares faces with 4 La, edges with 4 La and 1 Cu, and corners with 4 La and 3 Cu. Through its 8 Te, La2 shares faces with 2 La and 1 Cu, edges with 4 La and 2 Cu, and corners with 6 La and 3 Cu. Through its 8 Te, La3 shares faces with 2 La and 1 Cu, edges with 4 La and 1 Cu, and corners with 6 La and 4 Cu. Through its 4 Te, Cu1 shares edges with 3 La, and corners with 6 La and 3 Cu (Cu–Te–Cu 76 to 141°). Through its 4 Te, Cu2 shares faces with 2 La, an edge with 1 La, and corners with 4 La and 3 Cu (Cu–Te–Cu 76 to 141°).", "The relaxed crystal is itself among the listed phases, one built by analogy with a form of Gd₃Cu₂Te₇.", "No lower state came from starting with parallel spins."], "on_the_method": {"known_error": "On compounds with a large volume per atom in our tests, it missed measured formation enthalpies by 0.06 eV per atom and volumes by 1.7% on average. Its competing phases and elements may have used any of our builds. Put on one zero, their energies agreed within 0.13 meV per atom in nine of ten, but about one magnetic run in fifty ended in another state."}}, "run_times": {"relaxation_and_ground_state": ["The learned potential PET-MAD, first guess at the structure, which DFT may not use (24 atoms): 13 s on 4 vCPUs (AMD EPYC).", "r²SCAN+rVV10 single point (24 atoms, 12 k-points, spin-polarised): 3.5 min on 4 vCPUs (Intel Xeon).", "r²SCAN+rVV10 single point, 4 runs (24 atoms): from 32 s (54 k-points, light settings) to 99 s (54 k-points, spin-polarised, light settings) on 16 vCPUs (Intel Xeon), summing to 4.3 min.", "r²SCAN+rVV10 relaxation (24 atoms, 54 k-points, 6 steps): 67 s on 16 vCPUs (Intel Xeon).", "r²SCAN+rVV10 single point with band energies (24 atoms, 64 k-points, bands at 75 k-points): 84 s on 16 vCPUs (Intel Xeon).", "r²SCAN+rVV10 single point with density of states (24 atoms, 45 k-points, 360-point k-mesh for the density of states): 62 s on 16 vCPUs (Intel Xeon).", "r²SCAN+rVV10+SOC single point with density of states (24 atoms, 45 k-points, 360-point k-mesh for the density of states): 3.2 min on 16 vCPUs (Intel Xeon).", "Together these used 3.2 vCPU-hours."]}}